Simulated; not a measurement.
{"formula": "C16H22N4NiO10S2", "space_group": "P-1", "property": "magnetic ground state among collinear orders", "method": {"name": "r²SCAN+rVV10", "program": "dft", "known_error": "On insulators without a U in our tests, it told rightly whether a magnet has a net moment or is an antiferromagnet in 124 of 135, missed measured ordered moments by 0.4 μB on average, and gave an order to 9 of 22 that really have none. Its competing phases and elements may have used any of our builds. Put on one zero, their energies agreed within 0.13 meV per atom in nine of ten, but about one magnetic run in fifty ended in another state."}, "notes": ["The moments are spins alone, and a site's is that within a sphere whose radius is about 0.4 of its atom's shortest bond.", "A label such as N1 counts that element's sites, in the structure's order.", "Without a U, the gap in r²SCAN+rVV10 of a compound with moments on an open d shell can be several times too narrow."], "caution": "Some of these results are doubtful; see the notes after them.", "values": {"magnetic_order": "ferromagnetic", "kind_of_order_is_decided_in_this_method": false, "net_moment_μB_per_formula_unit": 2.0, "magnetisation_T": 0.045, "site_moments_μB": {"N1": 0.03, "Ni": 1.68}}, "structure": {"cell": {"a": 8.233, "b": 8.507, "c": 9.055, "alpha": 107.15, "beta": 102.87, "gamma": 111.88}, "sites": [["N", "2i", 0.2243, 0.9522, 0.0669], ["N", "2i", 0.4029, 0.8159, 0.0452], ["H", "2i", 0.0554, 0.7727, 0.2597], ["H", "2i", 0.0879, 0.0265, 0.7455], ["H", "2i", 0.1173, 0.1388, 0.341], ["H", "2i", 0.1504, 0.7248, 0.8402], ["H", "2i", 0.1993, 0.2952, 0.9698], ["H", "2i", 0.2987, 0.3417, 0.1504], ["H", "2i", 0.3355, 0.7262, 0.3396], ["H", "2i", 0.3526, 0.5443, 0.5003], ["H", "2i", 0.3945, 0.1533, 0.3207], ["H", "2i", 0.3818, 0.0185, 0.709], ["H", "2i", 0.4507, 0.729, 0.9907], ["Ni", "1a", 0, 0, 0], ["C", "2i", 0.0611, 0.6934, 0.3331], ["C", "2i", 0.0817, 0.4871, 0.5224], ["C", "2i", 0.0865, 0.3828, 0.6196], ["C", "2i", 0.2201, 0.6666, 0.3781], ["C", "2i", 0.2452, 0.8183, 0.9669], ["C", "2i", 0.2297, 0.565, 0.4692], ["C", "2i", 0.3761, 0.0387, 0.2156], ["C", "2i", 0.4887, 0.9554, 0.2035], ["O", "2i", -0.0011, 0.9209, 0.7571], ["O", "2i", 0.1719, 0.2828, 0.0665], ["O", "2i", 0.2562, 0.2508, 0.7886], ["O", "2i", 0.3133, 0.2565, 0.5377], ["O", "2i", 0.4465, 0.5462, 0.7857], ["S", "2i", 0.2907, 0.3569, 0.6867]], "relaxed_in": "r²SCAN+rVV10", "starting_structure": "a measured one from the Crystallography Open Database"}, "ground_state": {"method": "r²SCAN+rVV10", "program": "dft", "energy_above_hull_meV_per_atom": 183}, "notes_on_the_results": {"notes": ["Its volume ends 6% smaller than in the measured structure from which it began. The calculation leaves out thermal and zero-point expansion.", "The magnetic order is undecided, since the lowest states are too close to rank with confidence. One of them has opposed spins and no net moment, and the values are for another. The spins lie 8.2 Å or more apart and hardly couple, so they would be paramagnetic at all but the lowest temperatures.", "This is the lowest state found from nine collinear starts. With the full k-points, and relaxed only where that promised a gain, the best other state, in which the share of Ni–Ni pairs that are opposed is all at 8.23 Å, none at 8.51 Å and all at 9.05 Å, lies within 0.1 meV per Ni of it.", "Removing the spin costs 1.9 eV with no atom moved, so that wasn't relaxed."]}}